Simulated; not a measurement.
{"formula": "Na2CdSnS4", "space_group": "I-4", "property": "Pockels effect", "method": {"name": "r²SCAN perturbation theory for χ⁽²⁾, the Raman tensors and the Born charges, and r²SCAN+rVV10 finite displacements for the vibrations at Γ, in a clamped cell at 0 K and at low optical frequency", "program": "The DFT code, with our own scripts for combining those by Veithen, Gonze and Ghosez's formula", "known_error": "In our tests on ten bulk crystals with gaps over 1.5 eV in r²SCAN, a main entry was typically 16% from the measured one and 0.6 to 1.3 times it, but three or four times off against films of AlN and GaN, and other entries were rougher."}, "notes": ["r is in Voigt's notation, with x, y and z along a, b and c. Symmetry gives the entries that aren't listed, and all change sign in the inverted crystal.", "Each largest value is over all polarisations of the light and directions of the field. The field's sense, which isn't given, is the one that makes r positive, and its parts' signs follow that.", "A field E changes the refractive index n by −n³rE/2.", "The values leave out spin–orbit coupling.", "The remaining notes are on the crystal's structure and ground state.", "The gap in r²SCAN+rVV10 is typically 20 to 30% too narrow, by our tests."], "structure": {"cell": {"a": 6.538, "c": 9.685}, "sites": [["Na", "2a", 0, 0, 0], ["Na", "2c", 0, 0.5, 0.25], ["Cd", "2b", 0, 0, 0.5], ["Sn", "2d", 0, 0.5, 0.75], ["S", "8g", 0.2122, 0.2657, 0.6243]], "relaxed_in": "r²SCAN+rVV10", "starting_structure": "a calculated one from the Materials Project"}, "values": {"largest_r_pm_per_V": 2.68, "largest_n3r_pm_per_V": 23.4, "largest_n3r_over_the_permittivity_along_the_field_pm_per_V": 3.19, "of_the_largest_r": {"light_polarised": "at θ = 52° from z and φ = −40° from x", "field": "at θ = 60° from z and φ = −45° from x", "electrons_part_pm_per_V": 2.32, "ions_part_pm_per_V": 0.36, "clamped_permittivity_along_the_field": 7.45, "vibrations_that_give_most": [{"frequency_cm-1": 356, "part_pm_per_V": -0.48, "kinetic_energy": "80% on S and 19% on Sn"}, {"frequency_cm-1": 106, "part_pm_per_V": 0.32, "kinetic_energy": "37% on S, 28% on Sn, 19% on Cd and 16% on Na"}, {"frequency_cm-1": 165, "part_pm_per_V": 0.27, "kinetic_energy": "65% on S, 18% on Sn and 17% on Na"}]}, "of_the_largest_n3r_over_the_permittivity": {"light_polarised": "at θ = 50° from z and φ = −41° from x", "field": "at θ = 70° from z and φ = −45° from x", "refractive_index": 2.059, "r_pm_per_V": 2.65, "electrons_part_pm_per_V": 2.27, "ions_part_pm_per_V": 0.37, "clamped_permittivity_along_the_field": 7.24, "vibrations_that_give_most": [{"frequency_cm-1": 356, "part_pm_per_V": -0.53, "kinetic_energy": "80% on S and 19% on Sn"}, {"frequency_cm-1": 106, "part_pm_per_V": 0.36, "kinetic_energy": "37% on S, 28% on Sn, 19% on Cd and 16% on Na"}]}, "r_pm_per_V": {"r41": -2.39, "r63": -2.12, "r13": 0.34, "r51": 0.17}, "electrons_parts_pm_per_V": {"r41": -2.05, "r63": -2.04, "r13": -0.21, "r51": -0.21}, "ions_parts_pm_per_V": {"r41": -0.34, "r63": -0.08, "r13": 0.55, "r51": 0.38}, "refractive_indices_for_light_polarised": {"across c": 2.06, "along c": 2.057}}, "ground_state": {"method": "r²SCAN+rVV10", "program": "dft", "energy_above_hull_meV_per_atom": 49, "magnetic_order": "none"}, "notes_on_the_results": {"notes": ["The electrons' response keeps r²SCAN's own gap, which is about 2.4 eV on its k-mesh, though a mesh can miss the band edges. The cell is clamped, as above its acoustic resonances, so the part that a piezoelectric strain adds is left out.", "The product n³r is largest for about the same light and field as r.", "The remaining notes are on the crystal's structure and ground state.", "The crystal's relaxation began in space group C2 with 8 atoms in the primitive cell, and ended within 0.03 Å of the higher symmetry of space group I-4."]}, "run_times": {"this_property": ["r²SCAN DFPT Raman tensors and χ⁽²⁾ with their ground state (8 atoms, 4×4×4 k-mesh, 5×5×5 k-mesh for the density and further k-points of its own for the field's response): 2.4 min on 16 vCPUs (AMD EPYC).", "r²SCAN+rVV10 finite-difference Γ-point phonons with their ground state (8 atoms, 4×4×4 k-mesh): 58 s on 16 vCPUs (AMD EPYC).", "r²SCAN DFPT permittivity and Born charges with their ground state (8 atoms, 4×4×4 k-mesh, further k-points of its own for the field's response): 19 s on 16 vCPUs (AMD EPYC).", "Together these used 58 vCPU-minutes."]}}